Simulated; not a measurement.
{"formula": "Gd5Ru2", "space_group": "C2/c", "property": "relaxed structure and formation energy", "method": {"name": "r²SCAN", "program": "dft", "known_error": "On alloys and other crystals with few anions or none in our tests, it missed measured formation enthalpies by 0.05 eV per atom and volumes by 1.5% on average. Its competing phases and elements may have used any of our builds. Put on one zero, their energies agreed within 0.13 meV per atom in nine of ten, but about one magnetic run in fifty ended in another state."}, "notes": ["A learned potential took the relaxation's first steps, and DFT finished it. No distortion of lower symmetry was looked for, except any that an order of spins or orbitals brings, so the crystal may be unstable against one.", "The hull is built from a list of measured and predicted phases of these elements, in the same method. Most of those were relaxed by a learned potential and then loosely by DFT, which in a few left the potential's cell as it was.", "In our tests the cohesive energies of 22 transition metals missed by 0.4 eV per atom on average, and a compound carries its elements' errors in proportion.", "The states at the Fermi level are averaged over about 0.1 eV.", "A label such as Gd1 counts that element's sites, in the structure's order.", "The formation energy is relative to ferromagnetic hcp Gd and hcp Ru.", "Our list of phases has no other structure of this formula, so none was compared.", "r²SCAN can give a metal moments that are too large, or that the real one lacks, and can choose the wrong order."], "caution": "Some of these results are doubtful; see the notes after them.", "structure": {"cell": {"a": 16.092, "b": 6.441, "c": 7.232, "beta": 96.32}, "sites": [["Gd", "4e", 0, 0.0716, 0.25], ["Gd", "8f", 0.0922, 0.3917, 0.9128], ["Gd", "8f", 0.216, 0.0732, 0.3194], ["Ru", "8f", 0.1121, 0.2159, 0.5785]], "relaxed_in": "r²SCAN", "before_relaxation": {"source": "a calculated one from the Open Quantum Materials Database", "space_group": "C2/c", "cell": {"a": 15.924, "b": 6.408, "c": 7.297, "beta": 97.16}, "sites": [["Gd", "4e", 0, 0.0783, 0.25], ["Gd", "8f", 0.0931, 0.3873, 0.9142], ["Gd", "8f", 0.2169, 0.0763, 0.3133], ["Ru", "8f", 0.1108, 0.2142, 0.5752]]}}, "values": {"formation_energy_eV_per_atom": -0.265, "energy_above_hull_meV_per_atom": 0, "cohesive_energy_eV_per_atom": 4.94, "band_gap_eV": 0.0, "states_at_fermi_level_per_eV_per_atom": 0.74, "unenhanced_sommerfeld_coefficient_mJ_per_K2_per_mol_of_atoms": 1.74, "density_g_per_cm3": 8.81, "volume_Å3_per_atom": 26.61, "magnetic_order": "ferromagnetic", "kind_of_order_is_decided_in_this_method": false, "net_moment_μB_per_formula_unit": 37.18, "dimensions_of_bonding": 3, "is_polar": false, "nearest_neighbours_Å": {"Gd–Ru": 2.72}, "neighbours": {"Gd1": "4 Ru (2 at 2.95 and 2 at 2.97 Å) and 8 Gd at 3.46 to 3.73 Å", "Gd2": "3 Ru (1 at 2.72, 1 at 2.80 and 1 at 3.48 Å, the nearest two 137° apart) and 7 Gd at 3.48 to 3.70 Å", "Gd3": "3 Ru (1 at 2.80, 1 at 2.94 and 1 at 3.10 Å) and 9 Gd at 3.46 to 3.74 Å", "Ru": "8 Gd (7 at 2.72 to 3.10 and 1 at 3.48 Å)"}, "lowest_mixture_of_other_formulas": [{"formula": "Gd7Ru3", "space_group": "Pnma", "share_of_atoms": 0.714, "formation_energy_eV_per_atom": -0.27, "structure_is_by_analogy": true}, {"formula": "Gd3Ru", "space_group": "Pnma", "share_of_atoms": 0.286, "formation_energy_eV_per_atom": -0.232, "structure_is_by_analogy": true}], "energy_above_that_mixture_meV_per_atom": -5}, "notes_on_the_results": {"notes": ["The relaxed crystal is itself among the listed phases, one built by analogy with a form of Tb₅Ru₂.", "The magnetic order is undecided, since the lowest states are too close to rank with confidence."]}, "run_times": {"relaxation_and_ground_state": ["r²SCAN single point (14 atoms, 30 k-points, spin-polarised): 80 s on 4 vCPUs (AMD EPYC).", "r²SCAN relaxation, 3 runs (spin-polarised): from 50 s (14 atoms, 100 k-points, 5 steps) to 90 s (28 atoms, 50 k-points, 7 steps) on 16 vCPUs (AMD EPYC), summing to 3.6 min.", "r²SCAN single point, 35 runs (spin-polarised): from 18 s (14 atoms, 120 k-points, light settings) to 73 s (28 atoms, 120 k-points) on 16 vCPUs (AMD EPYC), summing to 20 min.", "r²SCAN single point with band energies (14 atoms, 240 k-points, bands at 180 k-points, spin-polarised): 89 s on 16 vCPUs (AMD EPYC).", "Together these used 6.8 vCPU-hours."]}}